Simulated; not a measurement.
{"formula": "C6N3S2F8", "space_group": "P-1", "property": "relaxed structure and formation energy", "method": {"name": "r²SCAN+rVV10", "program": "dft", "known_error": "On crystals of molecules or chains in our tests, it missed measured formation enthalpies by 0.07 eV per atom and volumes by 3% on average; but in 131 F-rich crystals, r²SCAN+rVV10, mostly without a U, made every volume smaller than the measured one, by 6% on average. Its competing phases and elements may have used any of our builds. Put on one zero, their energies agreed within 0.13 meV per atom in nine of ten, but about one magnetic run in fifty ended in another state."}, "notes": ["The hull is built from a list of measured and predicted phases of these elements, in the same method. Most of those were relaxed by a learned potential and then loosely by DFT, which in a few left the potential's cell as it was.", "The cohesive energy is relative to free atoms, and not to free molecules.", "A label such as C1 counts that element's sites, in the structure's order.", "The formation energy is relative to graphite, N₂ molecules, orthorhombic S₈ and F₂ molecules.", "Our list of phases has no other structure of this formula, so none was compared."], "caution": "Some of these results are doubtful; see the notes after them.", "values": {"formation_energy_eV_per_atom": -0.772, "energy_above_hull_meV_per_atom": 307, "cohesive_energy_eV_per_atom": 4.66, "band_gap_eV": 0.95, "gap_is_direct": true, "least_direct_gap_eV": 0.95, "density_g_per_cm3": 2.3, "volume_Å3_per_atom": 12.56, "magnetic_order": "none", "dimensions_of_bonding": 0, "is_polar": false, "nearest_neighbours_Å": {"C–N": 1.15, "C–F": 1.34, "N–S": 1.63}, "neighbours": {"C1": "1 N at 1.15 Å and 1 C at 1.48 Å (N–C–C 176°)", "C2, C3, C4 and C5": "2 F at 1.34 to 1.35 Å and 2 C at 1.48 to 1.56 Å", "C6": "2 N at 1.32 Å (125° apart) and 1 C at 1.52 Å", "N1": "1 C at 1.15 Å", "N2 and N3": "1 C at 1.32 Å and 1 S at 1.63 Å (C–N–S 114°)", "S1 and S2": "1 N at 1.63 Å and 1 S at 2.13 Å (N–S–S 94°)", "F1, F2, F3, F4, F5, F6, F7 and F8": "1 C at 1.34 to 1.35 Å"}, "lowest_mixture_of_other_formulas": [{"formula": "CF4", "space_group": "C2/c", "share_of_atoms": 0.526, "formation_energy_eV_per_atom": -2.036, "structure_is_from": "the Materials Project"}, {"formula": "C", "share_of_atoms": 0.21}, {"formula": "N2", "space_group": "P4_2/mnm", "share_of_atoms": 0.158, "formation_energy_eV_per_atom": -0.047, "structure_is_from": "the Materials Project"}, {"formula": "S", "share_of_atoms": 0.105}], "energy_above_that_mixture_meV_per_atom": 307}, "measured": ["The calculation began from the structure of COD 7004246 (doi:10.1039/B804699A).", "Measured: volume 13.54 Å³/atom (173 K, diffraction)."], "structure": {"cell": {"a": 5.704, "b": 7.995, "c": 11.453, "alpha": 111.59, "beta": 99.37, "gamma": 91.15}, "sites": [["C", "2i", 0.0542, 0.1297, 0.2114], ["C", "2i", 0.1784, 0.2577, 0.4464], ["C", "2i", 0.219, 0.1094, 0.3187], ["C", "2i", 0.2945, 0.3956, 0.6972], ["C", "2i", 0.3282, 0.2467, 0.5688], ["C", "2i", 0.4262, 0.3566, 0.8098], ["N", "2i", 0.0778, 0.8468, 0.8672], ["N", "2i", 0.3017, 0.2727, 0.8634], ["N", "2i", 0.3435, 0.5909, 0.1525], ["S", "2i", 0.214, 0.6555, 0.0403], ["S", "2i", 0.4609, 0.2278, 0.978], ["F", "2i", 0.0552, 0.7617, 0.5512], ["F", "2i", 0.0601, 0.4003, 0.7008], ["F", "2i", 0.1742, 0.9453, 0.3209], ["F", "2i", 0.2312, 0.4192, 0.4413], ["F", "2i", 0.2692, 0.0853, 0.5735], ["F", "2i", 0.3792, 0.5566, 0.7005], ["F", "2i", 0.4452, 0.1263, 0.3024], ["F", "2i", 0.4403, 0.7424, 0.4399]], "relaxed_in": "r²SCAN+rVV10", "before_relaxation": {"source": "a measured one from the Crystallography Open Database", "space_group": "P-1", "cell": {"a": 5.869, "b": 8.286, "c": 11.513, "alpha": 110.83, "beta": 99.2, "gamma": 91.18}, "sites": [["C", "2i", 0.0519, 0.1385, 0.2145], ["C", "2i", 0.176, 0.2572, 0.448], ["C", "2i", 0.2177, 0.1206, 0.3218], ["C", "2i", 0.2956, 0.3876, 0.6957], ["C", "2i", 0.3249, 0.2459, 0.5688], ["C", "2i", 0.4274, 0.351, 0.8079], ["N", "2i", 0.0756, 0.844, 0.8641], ["N", "2i", 0.3105, 0.269, 0.8628], ["N", "2i", 0.3459, 0.5961, 0.1566], ["S", "2i", 0.221, 0.6574, 0.0434], ["S", "2i", 0.4727, 0.2279, 0.9766], ["F", "2i", 0.0492, 0.7639, 0.5483], ["F", "2i", 0.0693, 0.393, 0.7014], ["F", "2i", 0.1826, 0.9609, 0.3226], ["F", "2i", 0.2215, 0.4144, 0.4434], ["F", "2i", 0.2688, 0.0911, 0.5747], ["F", "2i", 0.3754, 0.542, 0.6969], ["F", "2i", 0.434, 0.1418, 0.3045], ["F", "2i", 0.4511, 0.7457, 0.442]]}}, "notes_on_the_results": {"notes": ["DFT reaches this structure both by itself and after a learned potential has taken the relaxation's first steps. No distortion of lower symmetry was looked for, except any that an order of spins or orbitals brings, so the crystal may be unstable against one.", "Its volume ends 7% smaller than in the measured structure from which it began. The calculation leaves out thermal and zero-point expansion.", "The strongest bonds, judged by their lengths, form separate C₆N₃S₂F₈ groups, and the shortest contact between those is F–F at 2.69 Å.", "No moments survive from a start with parallel spins.", "The band gap is direct, at the zone-boundary point k = (0.5, 0.5, −0.5). The valence bands are as high at the zone-boundary point k = (0.5, −0.5, 0), to within 0.01 eV. Here k is in the reciprocal axes of the conventional cell.", "In our tests on crystals of molecules, so narrow a gap in r²SCAN+rVV10 was typically 25 to 40% narrower than HSE06's, which may itself be too narrow."]}, "run_times": {"relaxation_and_ground_state": ["The learned potential PET-MAD, first guess at the structure, which DFT may not use (38 atoms): 38 s on 4 vCPUs (AMD EPYC).", "r²SCAN+rVV10 single point, 2 runs (38 atoms, spin-polarised): 12 s (20 k-points) and 18 s (24 k-points) on 16 vCPUs (Intel Xeon).", "r²SCAN+rVV10 relaxation, 5 runs (38 atoms): from 15 s (24 k-points, 2 steps) to 38 s (20 k-points, 11 steps) on 16 vCPUs (Intel Xeon), summing to 2.3 min.", "r²SCAN+rVV10 single point with band energies, 3 runs (38 atoms, 60 k-points): from 28 s (bands at 45 k-points) to 45 s (bands at 154 k-points) on 16 vCPUs (Intel Xeon), summing to 1.7 min.", "Together these used 74 vCPU-minutes."]}}